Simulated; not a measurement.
{"formula": "TiNiRhSn", "space_group": "I-4m2", "property": "orbital make-up of the electronic states", "method": {"name": "r²SCAN, with Löwdin's projections of the states", "program": "our DFT code", "known_error": "In our tests on 61 crystals, our DFT code and VASP agreed within 0.05 eV on a centre and 1 point on a share nine times in ten, but another choice of orbitals often changes a share by 10 to 60% of itself, and typically moves a centre by 0.1 eV, or by 0.3 for an early metal's d and 0.7 for a metal's p."}, "notes": ["Our DFT code projects the states on free atoms' orbitals, made orthogonal by Löwdin's method, and our own script averages over energy, so counts and shares are approximate.", "A shell's centre is the mean energy of the middle 80% of its filled states, over all its element's atoms, and its marks are the means around their 10% and 90% points. Its count includes its share of the bonds, so a formally empty shell has one too.", "Energies are from the Fermi level, and states are counted down to −12 eV, or −17 for Ti 3d, Sn 5s and Sn 5p. A shell may have gaps between its marks, so its centre is a mean and needn't be a level. Weight in a distant band can pull a mark far out, and the centre too.", "Densities of states are of both spins, and are converged to about 5%, except beside narrow peaks and in dips. Those at the Fermi level are averaged over about 0.1 eV, so beside a steep edge they take in its tail.", "The rest of the states lies in shells that aren't named, such as most elements' outer s, or in no orbital, as between the atoms. Most metals' empty p shells aren't projected on, so their neighbours' counts and shares take in part of that weight.", "These states are calculated without spin–orbit coupling, which would split Sn 5p.", "The remaining notes are on the crystal's structure and ground state.", "r²SCAN can give a metal moments that are too large, or that the real one lacks, and can choose the wrong order."], "structure": {"cell": {"a": 4.121, "c": 7.038}, "sites": [["Ti", "2a", 0, 0, 0], ["Ni", "2c", 0, 0.5, 0.25], ["Rh", "2d", 0, 0.5, 0.75], ["Sn", "2b", 0, 0, 0.5]], "relaxed_in": "r²SCAN", "starting_structure": "a calculated one from the Alexandria database"}, "values": {"filled_shells": {"Ti 3d": {"electrons_per_atom": 2.9, "centre_eV": -2.36, "lower_mark_eV": -5.2, "upper_mark_eV": -0.4}, "Ni 3d": {"electrons_per_atom": 8.9, "centre_eV": -2.34, "lower_mark_eV": -3.8, "upper_mark_eV": -1.2}, "Rh 4d": {"electrons_per_atom": 8.4, "centre_eV": -3.18, "lower_mark_eV": -5.0, "upper_mark_eV": -1.5}, "Sn 5s": {"electrons_per_atom": 1.3, "centre_eV": -8.94, "lower_mark_eV": -10.1, "upper_mark_eV": -4.4}, "Sn 5p": {"electrons_per_atom": 3.1, "centre_eV": -4.13, "lower_mark_eV": -6.1, "upper_mark_eV": -1.1}}, "states_at_the_fermi_level_per_eV_per_atom": 0.19, "mean_states_per_eV_per_atom_in_ranges_from_the_fermi_level": {"−1.5 to 0 eV": 0.56, "−0.3 to 0 eV": 0.37, "0 to 0.3 eV": 0.24, "0 to 1.5 eV": 0.92}, "shares_at_the_fermi_level_percent": {"Ti 3d": 37, "Ni 3d": 32, "Rh 4d": 17, "Sn 5p": 9, "the rest": 5}, "states_at_the_fermi_level_per_eV_per_atom_of_its_element": {"Ti 3d": 0.27, "Ni 3d": 0.24, "Rh 4d": 0.12, "Sn 5s": 0.003, "Sn 5p": 0.068}}, "ground_state": {"method": "r²SCAN", "program": "our DFT code", "energy_above_hull_meV_per_atom": 68, "magnetic_order": "ferromagnetic"}, "notes_on_the_results": {"notes": ["Within 1.5 eV of the Fermi level the density of states, per eV and atom and averaged over about 0.1 eV, is highest (1.58) at +1.10 eV. Within 1.5 eV of the Fermi level it is lowest (0.16) at +0.05 eV."]}, "run_times": {"this_property": ["Our DFT code, r²SCAN single point with density of states (4 atoms, 10×10×10 k-mesh, 19×19×19 k-mesh for the density of states, spin-polarised): 48 s on 16 vCPUs (Intel Xeon)."]}}